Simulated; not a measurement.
{"formula": "Mg2MnSbO6", "space_group": "P1", "property": "surface energy and band edges", "of": {"face": "(0 1 0)", "terminations": ["O, with O at 0.26 Å and 2 Mg at 0.45 Å beneath it as cut", "2 O, with MnSb at 0.39 Å beneath it as cut"]}, "method": {"name": "r²SCAN+U (U = 1.7 eV on Mn) on a slab", "program": "dft"}, "notes": ["The cut breaks 7.3 Mg–O (2.04 to 2.06 Å), 3.7 Mn–O (2.16 Å) and 3.7 Sb–O (1.93 Å) bonds per nm², for the two new faces together.", "The slab's two sides differ, so its energy and stress are their means, and any pair of numbers is in the order of the terminations.", "With a U, the d or f electrons at a face may have several states, and no other was sought.", "The slab is bare and stoichiometric. A learned potential (PET-OMat) chose its cut.", "The values leave out spin–orbit coupling.", "The remaining notes are on the crystal's structure and ground state.", "In our tests on oxides, the gap in r²SCAN with a U missed measured ones by 0.5 eV on average, and was about as often too wide as too narrow.", "r²SCAN+U can choose the wrong magnetic order, or give one to a crystal that really has none."], "caution": "Some of these results are doubtful; see the notes after them.", "structure": {"cell": {"a": 5.055, "b": 5.168, "c": 5.387, "alpha": 62.7, "beta": 89.8, "gamma": 61.85}, "sites": [["Mg", "1a", 0, 0, 0], ["Mg", "1a", 0.489, 0.0121, 0.4915], ["Mn", "1a", 0.2791, 0.4364, 0.8679], ["Sb", "1a", 0.7853, 0.427, 0.3775], ["O", "1a", 0.0717, 0.2542, 0.1622], ["O", "1a", 0.1757, 0.2538, 0.6681], ["O", "1a", 0.4016, 0.5271, 0.1578], ["O", "1a", 0.5609, 0.5343, 0.6638], ["O", "1a", 0.6958, 0.8909, 0.1874], ["O", "1a", 0.8801, 0.9565, 0.654]], "relaxed_in": "r²SCAN+U (U = 1.7 eV on Mn)", "starting_structure": "a calculated one from the Alexandria database", "slab": {"atoms": 100, "thickness_A": 19.5, "surface_cell": {"a": 5.39, "b": 10.11, "gamma": 89.8}}}, "values": {"mean_surface_energy_J_per_m2": null, "ionisation_energy_eV": null, "electron_affinity_eV": null}, "ground_state": {"method": "r²SCAN+U", "program": "dft", "energy_above_hull_meV_per_atom": 30, "magnetic_order": "antiferromagnetic"}, "notes_on_the_results": {"notes": ["As cut, the slab has an electric field inside, from a polar cut or from charge that passes between its sides, and it wasn't relaxed. Another termination of this face needn't have one. Such a field tilts a slab's levels, and makes its energy depend on its thickness. So its figures are unreliable, and none is given as a value.", "The remaining notes are on the crystal's structure and ground state.", "Learned potentials relaxed some other structures of this formula and put them higher, and DFT didn't calculate them, so one may still be lower."], "on_the_method": {"known_error": "None applies, since it gives no value."}}, "run_times": {"this_property": ["The learned potential PET-OMat, first guess at the structure, which DFT may not use (20 atoms): 13 s on 4 vCPUs (Intel Xeon).", "The learned potential PET-OMat, screening and relaxations of candidate slabs, 6 runs: from 61 s (at most 96 atoms, 1 face) to 4.2 min (at most 96 atoms, 12 faces) on 16 vCPUs, summing to 12 min.", "r²SCAN+U single point, 25 runs (spin-polarised): from 6 s (20 atoms, 48 k-points) to 50 min (100 atoms, 77 k-points, cell with vacuum) on 16 vCPUs, summing to 3.9 h.", "r²SCAN+U relaxation in a fixed cell, 7 runs (spin-polarised): from 39 s (20 atoms, 72 k-points, 6 steps) to 12 min (40 atoms, 480 k-points, 6 steps) on 16 vCPUs, summing to 39 min.", "HSE06 single point with band energies (20 atoms, 32 k-points, bands at 1 k-point, spin-polarised): 80 s on 16 vCPUs (AMD EPYC).", "r²SCAN+U single point with band energies (20 atoms, 32 k-points, bands at 1 k-point, spin-polarised): 26 s on 4 vCPUs (Intel Xeon).", "HSE06 single point (80 atoms, 12 k-points, spin-polarised, cell with vacuum): 6.3 h on 32 vCPUs (Intel Xeon).", "Together these used 276 vCPU-hours.", "These runs were for 5 cuts of its faces together."]}}